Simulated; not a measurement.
{"formula": "C8H11NO7", "space_group": "P-1", "property": "orbital make-up of the electronic states", "method": {"name": "r²SCAN+rVV10, with Löwdin's projections of the states", "program": "our DFT code", "known_error": "In our tests on 61 crystals, our DFT code and VASP agreed within 0.05 eV on a centre and 1 point on a share nine times in ten, but another choice of orbitals often changes a share by 10 to 60% of itself, and typically moves a centre by 0.1 eV, or by 0.3 for an early metal's d and 0.7 for a metal's p."}, "notes": ["Our DFT code projects the states on free atoms' orbitals, made orthogonal by Löwdin's method, and our own script averages over energy, so counts and shares are approximate.", "A shell's centre is the mean energy of the middle 80% of its filled states, over all its element's atoms, and its marks are the means around their 10% and 90% points. Its count includes its share of the bonds, so a formally empty shell has one too.", "Energies are from the valence-band top, and states are counted down to −12 eV. A shell may have gaps between its marks, so its centre is a mean and needn't be a level. Weight in a distant band can pull a mark far out, and the centre too.", "The shares of the highest filled and the lowest empty state are means over any states that are degenerate with them. Those within 0.3 eV can differ, since a flatter band nearby can outweigh that state.", "The rest of the states lies in shells that aren't named, such as most elements' outer s, or in no orbital, as between the atoms.", "The remaining notes are on the crystal's structure and ground state.", "The gap in r²SCAN+rVV10 is typically 20 to 30% too narrow, by our tests."], "caution": "Some of these results are doubtful; see the notes after them.", "values": {"filled_shells": {"C 2p": {"electrons_per_atom": 2.4, "centre_eV": -5.79, "lower_mark_eV": -9.9, "upper_mark_eV": -1.5}, "H 1s": {"electrons_per_atom": 0.5, "centre_eV": -8.0, "lower_mark_eV": -10.3, "upper_mark_eV": -5.0}, "O 2p": {"electrons_per_atom": 4.7, "centre_eV": -4.81, "lower_mark_eV": -9.0, "upper_mark_eV": -2.0}, "N 2p": {"electrons_per_atom": 4.2, "centre_eV": -8.28, "lower_mark_eV": -8.9, "upper_mark_eV": -5.9}}, "shares_within_0.3_eV_of_the_valence_band_top_percent": {"C 2p": 66, "O 2p": 33, "the rest": 1}, "shares_within_0.3_eV_of_the_conduction_band_bottom_percent": {"C 2p": 72, "O 2p": 23, "H 1s": 1, "the rest": 4}, "shares_of_the_highest_filled_state_percent": {"C 2p": 67, "O 2p": 32, "the rest": 1}, "shares_of_the_lowest_empty_state_percent": {"C 2p": 71, "O 2p": 23, "H 1s": 1, "the rest": 5}}, "structure": {"cell": {"a": 6.582, "b": 8.942, "c": 9.278, "alpha": 100.55, "beta": 109.94, "gamma": 112.3}, "sites": [["C", "2i", 0.0403, 0.2101, 0.3066], ["C", "2i", 0.175, 0.3838, 0.4347], ["C", "2i", 0.1869, 0.5286, 0.395], ["C", "2i", 0.2908, 0.4024, 0.6004], ["C", "2i", 0.3095, 0.6914, 0.5167], ["C", "2i", 0.4136, 0.5642, 0.7219], ["C", "2i", 0.4265, 0.7096, 0.6826], ["C", "2i", 0.4343, 0.1168, 0.1861], ["H", "2i", 0.0861, 0.238, 0.7687], ["H", "2i", 0.1008, 0.5144, 0.2673], ["H", "2i", 0.1284, 0.8157, 0.165], ["H", "2i", 0.123, 0.3844, 0.9327], ["H", "2i", 0.1511, 0.2063, 0.9456], ["H", "2i", 0.1805, 0.9315, 0.9255], ["H", "2i", 0.1931, 0.1626, 0.5396], ["H", "2i", 0.3005, 0.7067, 0.0042], ["H", "2i", 0.4075, 0.9289, 0.5782], ["H", "2i", 0.4387, 0.6815, 0.1607], ["H", "2i", 0.4979, 0.5772, 0.8492], ["O", "2i", 0.0421, 0.0824, 0.3404], ["O", "2i", 0.0808, 0.8004, 0.843], ["O", "2i", 0.2828, 0.2641, 0.6448], ["O", "2i", 0.2991, 0.6191, 0.0519], ["O", "2i", 0.3112, 0.8269, 0.4726], ["O", "2i", 0.3126, 0.1032, 0.0399], ["O", "2i", 0.4391, 0.9893, 0.224], ["N", "2i", 0.0574, 0.2549, 0.8709]], "relaxed_in": "r²SCAN+rVV10", "starting_structure": "a measured one from the Crystallography Open Database"}, "ground_state": {"method": "r²SCAN+rVV10", "program": "our DFT code", "energy_above_hull_meV_per_atom": 108, "magnetic_order": "none"}, "notes_on_the_results": {"notes": ["What a shell has below the lowest energy that is counted, as in the 2s bands of N, O and F, is left out, so its count can be short. That limit may run through a band here, so the marks and centres of H 1s may depend on it."]}, "run_times": {"this_property": ["Our DFT code, r²SCAN+rVV10 single point with density of states (54 atoms, 60 k-points, 490-point k-mesh for the density of states): 1.9 min on 16 vCPUs (AMD EPYC)."]}}